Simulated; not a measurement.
{"formula": "Ba2Ca2Bi2Se", "space_group": "I4/mmm", "property": "Seebeck coefficient against doping and temperature", "of": {"carriers": "holes"}, "method": {"name": "Boltzmann equation at a constant relaxation time, on r²SCAN's bands with spin–orbit coupling and without rVV10", "program": "The DFT code and BoltzTraP2 26.3.1", "known_error": "In our tests on 18 doped crystals with gaps under 1 eV in r²SCAN, it missed 76 measured coefficients by 24 μV/K in the median, and nine in ten by under 100. Our checks add no k-points between the lines that a note describes, so a value can occasionally be off by several times what they show, above all where many bands cross near an edge, as in a supercell."}, "notes": ["Each mass is that of one parabolic band with as many holes and the same conductivity or Seebeck coefficient. Those are of the holes alone, and count the undoped crystal's own among them.", "The values without an axis are for grains of all orientations side by side.", "While one sign of carrier conducts, the coefficient depends on how the relaxation time changes with energy, and not on its length. The second set of values has scattering in proportion to the density of states, which in doped crystals missed measurements by more, nearly always falling short, and sometimes had the wrong sign.", "The highest power factor is sought among the dopings of 10¹⁷ to 10²¹ per cm³ that give the coefficient the carriers' own sign, and leave the Fermi level within 0.5 eV of the gap.", "Doping only moves the Fermi level in the static crystal's bands, which is crude at 10²¹ per cm³. Phonon drag and polarons are left out, and whether the crystal can be so doped or so heated isn't calculated.", "The remaining notes are on the crystal's structure and ground state.", "The ground state's two gaps alone don't show whether spin–orbit coupling has inverted the bands.", "Without spin–orbit coupling, the gap in r²SCAN+rVV10 of a compound of Pb, Bi or Po can be far wider than the real one, as it is in PbTe and Bi₂Te₃.", "With spin–orbit coupling a gap in r²SCAN+rVV10 is usually too narrow, unless the bands are inverted, so it needn't be nearer the real one than the gap without."], "caution": "Some of these results are doubtful; see the notes after them.", "values": {"net_doping_per_cm3": [1e+18, 1e+19, 1e+20, 1e+21], "seebeck_coefficient_microvolt_per_K": {"300 K": [401, 218, 77, 12], "600 K": [217, 304, 136, 29], "900 K": [41, 208, 177, 50]}, "seebeck_coefficient_with_scattering_by_density_of_states_microvolt_per_K": {"300 K": [306, 128, 41, -22], "600 K": [32, 219, 81, -29], "900 K": [-70, 74, 112, -22]}, "seebeck_coefficient_by_axis_microvolt_per_K": {"a": {"300 K": [393, 211, 75, 14], "600 K": [195, 298, 133, 34], "900 K": [15, 191, 175, 55]}, "c": {"300 K": [null, null, 90, 3], "600 K": [377, 337, 150, 10], "900 K": [252, 313, 187, 26]}}, "conductivity_over_relaxation_time_1e18_per_ohm_m_s": {"300 K": [0.12, 1.1, 8.0, 30], "600 K": [0.18, 0.85, 6.9, 29], "900 K": [0.77, 1.0, 5.8, 27]}, "conductivity_over_relaxation_time_by_axis_1e18_per_ohm_m_s": {"a": {"300 K": [0.17, 1.5, 10, 37], "600 K": [0.23, 1.1, 8.6, 36], "900 K": [1.0, 1.3, 7.3, 34]}, "c": {"300 K": [null, null, 3.9, 17], "600 K": [0.063, 0.37, 3.5, 15], "900 K": [0.25, 0.42, 3.0, 14]}}, "undoped_seebeck_coefficient_microvolt_per_K": {"300 K": 52, "600 K": 22, "900 K": 14}, "undoped_seebeck_coefficient_with_scattering_by_density_of_states_microvolt_per_K": {"300 K": -174, "600 K": -129, "900 K": -86}, "undoped_seebeck_coefficient_by_axis_microvolt_per_K": {"a": {"300 K": 34, "600 K": -4, "900 K": -12}, "c": {"300 K": null, "600 K": 252, "900 K": 235}}, "undoped_conductivity_over_relaxation_time_1e18_per_ohm_m_s": {"300 K": 0.0024, "600 K": 0.16, "900 K": 0.77}, "undoped_conductivity_over_relaxation_time_by_axis_1e18_per_ohm_m_s": {"a": {"300 K": 0.0033, "600 K": 0.21, "900 K": 1.0}, "c": {"300 K": 0.00055, "600 K": 0.046, "900 K": 0.24}}, "undoped_carriers_of_each_sign_per_cm3": {"300 K": 9700000000000000.0, "600 K": 8.8e+17, "900 K": 5.6e+18}, "fermi_level_below_the_valence_band_top_eV": {"300 K": [-0.05, 0.01, 0.12, 0.43], "600 K": [-0.16, -0.05, 0.1, 0.41], "900 K": [-0.19, -0.13, 0.05, 0.38]}, "conductivity_mass_in_electron_masses": {"300 K": [0.23, 0.25, 0.35, 0.93], "600 K": [0.33, 0.33, 0.41, 0.96], "900 K": [0.42, 0.43, 0.49, 1.0]}, "seebeck_mass_in_electron_masses": {"300 K": [0.49, 0.52, 0.58, 0.39], "600 K": [0.56, 0.56, 0.57, 0.49], "900 K": [0.57, 0.57, 0.58, 0.56]}, "highest_power_factor_over_relaxation_time_1e10_W_per_m_K2_s": {"300 K": 6.3, "600 K": 13, "900 K": 18}, "doping_at_that_power_factor_per_cm3": {"300 K": 3e+19, "600 K": 7e+19, "900 K": 1e+20}, "seebeck_coefficient_at_that_power_factor_microvolt_per_K": {"300 K": 144, "600 K": 165, "900 K": 164}, "gap_of_these_bands_eV": 0.33}, "structure": {"cell": {"a": 5.377, "c": 18.264}, "sites": [["Ba", "4e", 0, 0, 0.1759], ["Ca", "4c", 0, 0.5, 0], ["Bi", "4e", 0, 0, 0.3734], ["Se", "2a", 0, 0, 0]], "relaxed_in": "r²SCAN+rVV10", "starting_structure": "a calculated one from the Alexandria database"}, "ground_state": {"method": "r²SCAN+rVV10", "program": "dft", "energy_above_hull_meV_per_atom": 34, "magnetic_order": "none"}, "notes_on_the_results": {"notes": ["The undoped crystal's own electrons and holes change the coefficient by 10 μV/K or more up to 10¹⁸ per cm³ at 600 K and up to 10¹⁹ at 900 K, and the second set's often at heavier doping and lower temperature too. Those values hang on the gap, and on giving electrons and holes the same relaxation time. r²SCAN usually makes a gap too narrow. HSE06 gives these bands a gap of 0.45 eV.", "The bands have a gap of 0.33 eV, against a gap of 0.77 eV without spin–orbit coupling.", "Within 0.3 eV of their top, the valence bands have maxima at the zone-boundary point k = (0, 0, 1) (one valley) and at Γ (one valley, 0.04 eV lower). Here k is in the reciprocal axes of the conventional cell. Valleys with a barrier of under 15 meV between them count as one. Where two bands cross, the interpolation can make the crossing look like a valley.", "The sums count the calculated bands' states within 1.2 eV of the band edges, with BoltzTraP2's limit on the Fermi function's argument (fd._FD_XMAX) set to 60. For the second set, our script finds the mean squared velocity at each energy in bins of 0.005 meV, on up to eight randomly shifted k-meshes.", "BoltzTraP2 interpolated the bands from 232 k-points that symmetry leaves distinct, and misses further points near the edges by about 1 meV. The crystal's lattice planes lie up to 9.1 Å apart, so each k-point near a band edge was put on a line of 12 across the zone, at right angles to those planes. As a check, the sums were repeated with lines of half as many, and with a Fourier series that is smoother from one line to the next, each time with other random shifts. That changes the given tables of Seebeck coefficients and conductivities by 5% or less, with a coefficient's size taken as at least 86 μV/K and at most 500. Any that it changes by over 5%, or doesn't give, is null, as is an axis's coefficient wherever its conductivity is. So is any mass or power factor that rests on one, or itself changes by over 10%, or whose best doping isn't settled.", "The undoped values hang on the gap, and the coefficient above all on the assumption that electrons and holes have the same relaxation time. At 300, 600 and 900 K the two sets disagree even in its sign, so the bands alone don't settle it. At 300 K they hold only for a perfect crystal, since a real one's defects can outnumber so few carriers."]}, "run_times": {"this_property": ["r²SCAN single point, 2 runs (7 atoms): 9 s (36 k-points) and 11 s (147 k-points) on 4 vCPUs (AMD EPYC).", "r²SCAN single point with band energies, 2 runs (7 atoms, 100 k-points): 9 s (bands at 10 k-points) and 15 s (bands at 59 k-points) on 4 vCPUs (AMD EPYC).", "r²SCAN+SOC single point with band energies, 4 runs (7 atoms, 64 k-points): from 15 s (bands at 20 k-points) to 25 s (bands at 43 k-points) on 16 vCPUs (Intel Xeon), summing to 78 s.", "r²SCAN+SOC single point with band energies (7 atoms, 64 k-points, bands at 125 k-points): 3.7 min on 4 vCPUs (Intel Xeon).", "BoltzTraP2, band interpolation and Boltzmann transport, 3 runs (7 atoms, 9 bands): from 9 s (232 irreducible k-points) to 13 s (184 irreducible k-points) on 4 vCPUs (AMD EPYC), summing to 35 s.", "BoltzTraP2, band interpolation and search for valleys (7 atoms, 9 bands, 113 irreducible k-points): 5 s on 4 vCPUs (AMD EPYC).", "Together these used 41 vCPU-minutes."]}}